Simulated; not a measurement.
{"formula": "Ca2SiS4", "space_group": "Fddd", "property": "elastic stiffness", "method": {"name": "r²SCAN, from the stresses under strains of about 1% with the atoms relaxed, at 0 K", "program": "dft", "known_error": "In our tests of r²SCAN on semiconductors and insulators without moments, the bulk modulus was typically 6% from the measured one (167 crystals), and the shear modulus 4%, mostly too high (57)."}, "notes": ["The constants are the independent ones, in Voigt's notation, with x along a and y in the plane of a and b.", "The first three moduli are a polycrystal's, as Hill's means of Reuss's and Voigt's bounds, and they give the sound speeds and the Debye temperature. The hydrostatic bulk modulus is a single crystal's, in the limit of zero pressure. The minimum conductivity is Cahill's estimate of what vibrations alone would carry in the same solid fully disordered, at high temperature, and isn't the crystal's.", "An elastically stable crystal can still have unstable vibrations.", "The remaining notes are on the crystal's structure and ground state.", "The gap in r²SCAN is typically 20 to 30% too narrow, by our tests."], "caution": "The crystal's structure or ground state is in some doubt; see the notes after the results.", "values": {"bulk_modulus_GPa": 51.0, "shear_modulus_GPa": 21.6, "young_modulus_GPa": 56.7, "poisson_ratio": 0.31, "elastically_stable": true, "elastic_constants_GPa": {"C11": 80.4, "C12": 27.2, "C13": 39.0, "C22": 86.9, "C23": 30.0, "C33": 103, "C44": 13.5, "C55": 20.7, "C66": 20.5}, "density_g_per_cm3": 2.32, "hydrostatic_bulk_modulus_GPa": 50.5, "bulk_modulus_bounds_GPa": [50.5, 51.4], "shear_modulus_bounds_GPa": [20.6, 22.5], "universal_anisotropy_index": 0.47, "bulk_over_shear_modulus": 2.36, "young_moduli_along_x_y_z_GPa": [62.4, 74.3, 80.0], "linear_compressibilities_along_x_y_z_per_TPa": [7.64, 7.51, 4.64], "longitudinal_sound_speed_km_per_s": 5.87, "transverse_sound_speed_km_per_s": 3.05, "mean_sound_speed_km_per_s": 3.41, "debye_temperature_K": 351, "minimum_lattice_thermal_conductivity_W_per_m_K": 0.8}, "structure": {"origin_choice": 2, "cell": {"a": 7.457, "b": 12.039, "c": 15.099}, "sites": [["Ca", "16f", 0.125, 0.4269, 0.125], ["Si", "8a", 0.125, 0.125, 0.125], ["S", "32h", 0.0384, 0.2646, 0.4497]], "relaxed_in": "r²SCAN", "starting_structure": "a calculated one from the Alexandria database"}, "ground_state": {"method": "r²SCAN", "program": "dft", "energy_above_hull_meV_per_atom": 54, "magnetic_order": "none"}, "notes_on_the_results": {"notes": ["The remaining notes are on the crystal's structure and ground state.", "The crystal lies 54 meV per atom above another structure of this formula, one from the Materials Project in space group Pnma."]}, "run_times": {"this_property": ["r²SCAN relaxation in a fixed cell for the elastic constants, 7 runs (14 atoms, 63 k-points): from 8 s (1 step) to 29 s (5 steps) on 16 vCPUs (Intel Xeon), summing to 1.8 min."]}}